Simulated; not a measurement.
{"formula": "Rb2USCl5", "space_group": "I4mm", "property": "effective masses", "method": {"name": "r²SCAN+U without spin–orbit coupling or phonons, as the bare bands' conductivity masses, averaged over each edge's carriers at 300 K", "program": "The DFT code and BoltzTraP2 26.3.1"}, "notes": ["A carrier's mass is the harmonic mean over directions.", "The distance to the next band is the least at one k-point, among the states within 0.1 eV of the edge.", "Spin–orbit coupling splits a degenerate valence top, and can make the holes' density-of-states mass lighter.", "The moments are held in their order, which a real crystal may have lost at 300 K. Another order, even of nearly the same energy, can halve or double a heavy mass.", "Values are capped at 50 mₑ. A heavier mass is only rough, and the interpolation's noise can make it far too light.", "These masses can depend strongly on the U, and with the same U two codes differed by a quarter in one of our tests. Real carriers in such a crystal may hop as small polarons, which are left out.", "In reality an actinide's 5f bands are much changed by spin–orbit coupling and by correlation, which are left out, so the figures for any edge that is made of them are only a rough guide.", "The remaining notes are on the crystal's structure and ground state.", "The ground state's moments on uranium are the spins alone, without the orbital moments that spin–orbit coupling brings. The real moments on uranium, and their order, may be quite different, or they may vanish.", "In our tests on UO₂, CeO₂ and CeF₃, the gap in r²SCAN+U was about 1 to 3 eV too narrow (against the measured gaps in Chen and Kaltsoyannis, J. Phys. Chem. C 126, 11426, 2022; Lukens et al., Chemical Science, 2023; and Itoh et al., Journal of Luminescence, 2009).", "With spin–orbit coupling a gap in r²SCAN+U is usually too narrow, so it needn't be nearer the real one than the gap without.", "r²SCAN+U can choose the wrong magnetic order, or give one to a crystal that really has none."], "caution": "Some of these results are doubtful; see the notes after them.", "values": {"electron_mass_mₑ": 7.4, "electron_masses_by_direction_mₑ": {"in the ab plane": 5.0, "along c": "over 50"}, "electron_density_of_states_mass_mₑ": 13, "effective_density_of_conduction_states_at_300_K_per_cm3": 1.1e+21, "distance_to_the_next_conduction_band_of_its_spin_eV": 0.0, "hole_mass_mₑ": 4.3, "hole_masses_by_direction_mₑ": {"in the ab plane": 7.6, "along c": 2.3}, "hole_density_of_states_mass_mₑ": 6.0, "effective_density_of_valence_states_at_300_K_per_cm3": 3.7e+20, "distance_to_the_next_valence_band_of_its_spin_eV": 0.0}, "structure": {"cell": {"a": 7.316, "c": 10.515}, "sites": [["Rb", "4b", 0, 0.5, 0], ["U", "2a", 0, 0, 0.2414], ["S", "2a", 0, 0, 0.0136], ["Cl", "2a", 0, 0, 0.4889], ["Cl", "8c", 0.2507, 0.2507, 0.252]], "relaxed_in": "r²SCAN+U (U = 1 eV on uranium)", "starting_structure": "a calculated one from the Alexandria database"}, "ground_state": {"method": "r²SCAN+U", "program": "dft", "energy_above_hull_meV_per_atom": 69, "magnetic_order": "antiferromagnetic"}, "notes_on_the_results": {"notes": ["Electrons: 4.95 mₑ in the ab plane and over 3600 along c, with a harmonic mean of 7.43. Their density-of-states mass, with all bands and valleys, is 12.7 mₑ. At the edge's own wavevector, the next band of its spin lies 0.18 eV higher. Among the states within 0.1 eV of the edge, that vertical distance falls to zero.", "Two bands of one spin meet at the valence top, to within 5 meV.", "The magnetic cell is twice as large as the crystal's primitive cell. That folds the bands, so the next band can be the same one, brought from another wavevector.", "The remaining notes are on the crystal's structure and ground state.", "The spins lie 7.3 Å or more apart and hardly couple, so they would be paramagnetic at all but the lowest temperatures."], "on_the_method": {"known_error": "We have no test on magnets or on bands as narrow as its electrons' and holes', whose masses depend strongly on the functional and the U, and whose real carriers often hop as small polarons."}}, "run_times": {"this_property": ["r²SCAN+U single point with band energies, 5 runs (18 atoms, 64 k-points, spin-polarised): from 31 s (bands at 18 k-points) to 5.6 min (bands at 320 k-points) on 16 vCPUs, summing to 15 min.", "BoltzTraP2, band interpolation and Boltzmann transport (18 atoms, 22 bands, 228 irreducible k-points): 5 s on 4 vCPUs (Intel Xeon).", "Together these used 4.1 vCPU-hours."]}}